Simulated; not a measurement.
{"material": "amorphous SiO₂/largely crystalline HfO₂ with an oxide layer of 50% Ge and 50% Lu", "family": "dipole layers between amorphous silica and largely crystalline hafnia", "design": {"dopant": "Ge", "codopant": "Lu", "share": 50}, "added_cations_1e14_per_cm2": {"Ge": 3.63, "Lu": 3.63}, "method": "Learned potentials made this structure. NEP89 quenched the two films, and PET-MAD relaxed them, and then, with every mass set to 25 u, melted the middle of the stack at 5000 K, held it at 3200 K for 4.5 ps, cooled it to 1400 K in 9 ps and then to 100 K, and relaxed it. r²SCAN at 500 eV (PAW, Γ point, dipole correction) then relaxed it for up to 12 steps, towards 0.12 eV/Å. Atoms tagged 0 stayed where the potentials put them, and those tagged 2 moved as one body. The undoped stacks' and crystalline oxides' values were calculated beforehand in the DFT code, with the same PAW files. A threshold shift is the vacuum step of a blank, which is the same stack with a layer of HfO₂, less this stack's.", "check_against_measurements": "This method missed its check: for six elements, differences between mean shifts were 0.32 V off, where 0.25 was allowed and predicting no change gives 0.44. That supports a large change's direction, and not its size. The other quantities are unchecked. No measured shift was compared for Ge. No measured shift was compared for Lu.", "limits": "There is no silicon channel, gate metal or fixed charge, and the layer was put at the interface by hand. The potentials have no explicit long-range electrostatics. PET-MAD's energies favour large dipoles more than r²SCAN's do, so it probably exaggerates differences between layers. The slab's free faces can set its gap. The melt's height is fixed by an assumed volume for each oxide, which the added thickness mostly repeats.", "note": "This is one small glass. Its step scatters from glass to glass by 0.6 to 1.2 V, depending on the layer, so only the mean of many is a prediction. A state's shares are as the DFT code divides it among the atoms, and another division would give other shares.", "zero_of_the_shifts": "The blank only adds HfO₂ to HfO₂, which should shift nothing, yet its vacuum step lies 0.26 ± 0.05 V from that of the stack with no layer, for an unknown cause. So the zero of these shifts is unsure by about that much, and those from the blank were mostly more negative than the measured ones. This layer's mean shift is negative from the blank and positive from the stack with no layer, so the calculation doesn't show which way it moves a threshold.", "threshold_shift_of_all_cells_V": {"mean": -0.124, "standard_error": 0.075, "cells": 124, "mean_from_the_stack_with_no_layer": 0.142}, "r2SCAN": {"vacuum_step_hafnia_less_silica_eV": -2.393, "slab_gap_eV": 3.649, "highest_filled_state_shares": {"Si": 0.03, "O": 0.93, "Hf": 0.01, "Ge": 0.0, "Lu": 0.04}, "lowest_empty_state_shares": {"Si": 0.0, "O": 0.4, "Hf": 0.59, "Ge": 0.01, "Lu": 0.0}, "threshold_shift_V": 0.527, "largest_force_left_eV_per_angstrom": 0.084, "dopants": {"Ge": {"effective_coordination_number": 4.51, "oxygen_bond_angstrom": 1.799, "share_of_its_oxygens_on_Si": 0.24, "share_of_its_oxygens_on_Hf": 0.76}, "Lu": {"effective_coordination_number": 4.79, "oxygen_bond_angstrom": 2.199, "share_of_its_oxygens_on_Si": 0.4, "share_of_its_oxygens_on_Hf": 0.7}}, "Si_O_Si_bridges": 40, "oxygens_on_one_Si": 16, "O_O_bonds": 0}, "structure_from_the_learned_potentials": {"cell_angstrom": [10.5, 10.5, 29.0], "elements": "Si O O O O Si O Si O O O O O O O O Si O O O O Si Si O Si Si Si Si O O O O O O O O O Si O O O Si Si O O O Si O Si Si Si Si O O Si O O O O O O O Si Si O O Si Si O Si O O O O O O O Hf O O O O O O Hf Hf Hf Hf Hf Hf Hf O O Hf Hf Hf Hf Hf Hf Hf Hf Hf Hf O O O O O Hf O O O Hf O O Hf O O O O O O O O O O O O O Hf O O Hf O O O O O Hf O O O O O O Ge O O O O O O Ge O O Lu Ge O O O Ge Lu Lu O O Lu", "tags": "0000011001100101111111111000100010000001101111100111010010010100111111102211121211121211122221211111122122122111212211122212221222112222111221121111111111111111111111", "positions_angstrom": [[9.438, 1.567, 7.277], [3.667, 6.087, 7.436], [10.252, 8.343, 5.656], [7.912, 2.169, 7.43], [0.241, 3.894, 8.558], [8.68, 9.942, 11.198], [2.256, 3.825, 12.293], [0.986, 3.529, 7.184], [6.335, 0.138, 7.191], [6.953, 5.498, 11.181], [2.524, 7.869, 11.465], [3.45, 8.221, 8.959], [4.907, 9.695, 5.299], [1.397, 1.963, 10.761], [9.073, 8.654, 8.155], [8.946, 5.067, 16.449], [1.206, 7.121, 10.991], [7.817, 0.473, 10.276], [1.123, 5.634, 10.261], [3.929, 8.869, 14.124], [1.28, 0.943, 16.117], [5.534, 6.286, 11.035], [8.054, 0.302, 14.198], [0.208, 6.827, 12.273], [10.247, 4.984, 9.653], [6.342, 1.71, 7.546], [2.511, 9.424, 8.369], [1.383, 8.343, 5.86], [8.235, 10.094, 12.745], [2.467, 2.821, 7.307], [5.47, 8.047, 7.24], [5.261, 2.635, 6.73], [6.898, 2.844, 11.38], [9.355, 0.16, 6.496], [1.267, 4.969, 6.51], [10.402, 2.577, 6.421], [9.43, 6.233, 8.896], [3.481, 10.419, 5.711], [10.253, 1.352, 8.671], [1.862, 10.36, 9.475], [5.307, 6.434, 9.412], [2.72, 5.62, 6.19], [3.366, 4.849, 12.865], [5.539, 0.68, 11.566], [5.929, 1.86, 9.114], [5.478, 7.723, 11.708], [2.044, 2.217, 12.241], [7.583, 8.795, 5.911], [6.082, 9.27, 6.376], [6.541, 1.414, 10.539], [3.966, 8.094, 15.509], [9.445, 7.783, 9.426], [2.229, 6.995, 5.426], [10.192, 10.487, 10.98], [9.071, 9.065, 6.567], [2.196, 9.582, 5.141], [7.268, 1.736, 14.094], [1.453, 8.596, 7.466], [3.56, 4.339, 5.523], [8.521, 8.416, 10.631], [3.37, 10.364, 7.351], [0.447, 8.07, 9.921], [4.518, 7.212, 8.248], [3.714, 2.834, 6.21], [4.365, 6.512, 15.5], [9.224, 4.275, 10.758], [6.307, 9.898, 16.525], [7.85, 4.253, 11.676], [0.861, 1.72, 13.242], [0.623, 0.808, 9.945], [3.403, 1.459, 12.651], [3.457, 1.497, 5.28], [0.31, 9.83, 21.833], [3.814, 2.056, 22.041], [7.222, 3.73, 18.397], [5.124, 8.807, 16.413], [4.08, 5.788, 18.025], [7.313, 0.584, 23.421], [1.095, 8.585, 14.152], [7.309, 9.83, 21.834], [3.992, 3.13, 18.005], [5.704, 0.864, 16.872], [9.153, 6.048, 19.567], [5.561, 6.991, 23.852], [7.384, 5.067, 19.808], [3.812, 0.582, 23.42], [8.98, 2.465, 18.374], [7.254, 9.901, 19.67], [0.603, 9.305, 15.887], [2.061, 8.421, 22.317], [9.062, 3.174, 22.337], [9.06, 4.548, 23.806], [2.063, 1.734, 23.857], [4.167, 4.675, 16.084], [5.562, 8.421, 22.317], [0.435, 9.945, 19.67], [5.818, 2.196, 18.384], [7.91, 3.657, 15.295], [2.09, 7.364, 18.326], [3.791, 4.499, 19.698], [3.828, 9.838, 19.791], [7.311, 5.841, 23.432], [3.811, 5.841, 23.431], [6.908, 6.626, 18.294], [9.061, 6.99, 23.852], [5.56, 9.795, 23.784], [5.319, 0.57, 19.557], [2.059, 4.548, 23.806], [5.562, 3.173, 22.338], [9.467, 8.397, 16.079], [7.628, 1.278, 19.233], [7.229, 9.34, 17.767], [0.311, 5.84, 23.43], [7.975, 4.225, 13.291], [3.809, 4.581, 21.852], [0.312, 0.584, 23.42], [0.194, 3.636, 17.985], [0.351, 6.02, 15.054], [5.428, 3.299, 20.217], [0.31, 4.582, 21.85], [5.561, 4.549, 23.805], [7.312, 4.583, 21.851], [2.009, 8.607, 20.191], [0.312, 2.059, 22.041], [9.064, 9.793, 23.785], [2.06, 6.99, 23.85], [3.961, 8.208, 18.585], [3.812, 7.304, 22.035], [0.31, 7.304, 22.034], [9.062, 8.42, 22.317], [9.085, 9.078, 20.073], [5.417, 5.869, 20.181], [2.063, 3.173, 22.337], [9.062, 1.733, 23.859], [7.311, 7.304, 22.034], [7.313, 2.059, 22.042], [2.376, 0.474, 19.147], [6.028, 3.907, 15.943], [0.339, 4.872, 19.676], [5.564, 1.733, 23.859], [2.062, 9.796, 23.785], [2.031, 3.375, 20.056], [5.72, 8.534, 20.169], [3.807, 9.829, 21.832], [4.424, 5.235, 11.692], [1.082, 6.886, 13.77], [10.234, 3.342, 15.176], [2.116, 5.923, 19.802], [9.131, 3.562, 20.209], [9.604, 0.409, 14.831], [7.153, 9.864, 15.147], [0.646, 8.795, 18.039], [5.308, 7.067, 18.869], [0.574, 6.07, 17.719], [10.413, 1.096, 18.744], [8.928, 7.008, 17.475], [0.314, 1.734, 14.86], [2.644, 6.112, 13.539], [2.127, 4.123, 16.344], [4.208, 4.004, 14.011], [0.37, 4.753, 16.291], [4.062, 9.13, 12.12], [1.894, 2.22, 17.956], [8.343, 2.182, 16.564], [2.502, 8.171, 16.366], [5.373, 2.257, 13.079]]}, "structure_after_r2SCAN": {"cell_angstrom": [10.5, 10.5, 29.0], "elements": "Si O O O O Si O Si O O O O O O O O Si O O O O Si Si O Si Si Si Si O O O O O O O O O Si O O O Si Si O O O Si O Si Si Si Si O O Si O O O O O O O Si Si O O Si Si O Si O O O O O O O Hf O O O O O O Hf Hf Hf Hf Hf Hf Hf O O Hf Hf Hf Hf Hf Hf Hf Hf Hf Hf O O O O O Hf O O O Hf O O Hf O O O O O O O O O O O O O Hf O O Hf O O O O O Hf O O O O O O Ge O O O O O O Ge O O Lu Ge O O O Ge Lu Lu O O Lu", "tags": "0000011001100101111111111000100010000001101111100111010010010100111111102211121211121211122221211111122122122111212211122212221222112222111221121111111111111111111111", "positions_angstrom": [[9.438, 1.567, 7.277], [3.667, 6.087, 7.436], [10.252, 8.343, 5.656], [7.912, 2.169, 7.43], [0.241, 3.894, 8.558], [8.727, 9.953, 11.142], [2.3, 3.848, 12.242], [0.986, 3.529, 7.184], [6.335, 0.138, 7.191], [6.977, 5.529, 11.172], [2.544, 7.796, 11.466], [3.45, 8.221, 8.959], [4.907, 9.695, 5.299], [1.428, 2.006, 10.697], [9.073, 8.654, 8.155], [9.026, 5.072, 16.366], [1.217, 7.095, 10.959], [7.863, 0.487, 10.221], [1.136, 5.619, 10.23], [4.006, 8.885, 14.03], [1.361, 0.983, 16.038], [5.563, 6.318, 10.993], [8.155, 0.307, 14.123], [0.23, 6.797, 12.248], [10.252, 4.985, 9.637], [6.342, 1.71, 7.546], [2.511, 9.424, 8.369], [1.383, 8.343, 5.86], [8.292, 10.096, 12.684], [2.467, 2.821, 7.307], [5.47, 8.047, 7.24], [5.261, 2.635, 6.73], [6.932, 2.857, 11.345], [9.355, 0.16, 6.496], [1.267, 4.969, 6.51], [10.402, 2.577, 6.421], [9.43, 6.233, 8.896], [3.481, 10.419, 5.711], [10.253, 1.352, 8.671], [1.889, 10.36, 9.489], [5.339, 6.428, 9.378], [2.72, 5.62, 6.19], [3.416, 4.863, 12.806], [5.626, 0.676, 11.561], [5.92, 1.854, 9.113], [5.503, 7.772, 11.63], [2.098, 2.243, 12.161], [7.583, 8.795, 5.911], [6.082, 9.27, 6.376], [6.59, 1.422, 10.509], [4.075, 8.093, 15.403], [9.463, 7.78, 9.412], [2.229, 6.995, 5.426], [10.238, 10.5, 10.963], [9.071, 9.065, 6.567], [2.196, 9.582, 5.141], [7.388, 1.746, 14.037], [1.453, 8.596, 7.466], [3.56, 4.339, 5.523], [8.546, 8.421, 10.615], [3.37, 10.364, 7.351], [0.469, 8.065, 9.906], [4.518, 7.212, 8.248], [3.714, 2.834, 6.21], [4.542, 6.529, 15.398], [9.237, 4.276, 10.742], [6.416, 9.89, 16.414], [7.864, 4.273, 11.643], [0.944, 1.714, 13.171], [0.649, 0.827, 9.922], [3.463, 1.487, 12.554], [3.457, 1.497, 5.28], [0.426, 9.817, 21.7], [3.93, 2.043, 21.908], [7.343, 3.721, 18.275], [5.205, 8.839, 16.313], [4.207, 5.772, 17.905], [7.429, 0.571, 23.289], [1.186, 8.614, 14.053], [7.424, 9.817, 21.702], [4.091, 3.109, 17.912], [5.845, 0.87, 16.744], [9.263, 6.046, 19.472], [5.676, 6.978, 23.72], [7.499, 5.057, 19.68], [3.928, 0.57, 23.287], [9.102, 2.446, 18.274], [7.366, 9.892, 19.54], [0.687, 9.334, 15.774], [2.177, 8.408, 22.184], [9.178, 3.162, 22.204], [9.175, 4.536, 23.673], [2.178, 1.721, 23.724], [4.254, 4.694, 15.958], [5.677, 8.408, 22.184], [0.547, 9.922, 19.537], [5.932, 2.199, 18.246], [7.98, 3.666, 15.232], [2.193, 7.357, 18.201], [3.902, 4.482, 19.573], [3.944, 9.822, 19.655], [7.426, 5.828, 23.299], [3.926, 5.828, 23.298], [7.021, 6.612, 18.181], [9.176, 6.977, 23.719], [5.676, 9.782, 23.651], [5.43, 0.547, 19.405], [2.175, 4.536, 23.673], [5.678, 3.16, 22.205], [9.554, 8.445, 15.96], [7.737, 1.265, 19.12], [7.34, 9.319, 17.648], [0.426, 5.827, 23.297], [7.987, 4.242, 13.256], [3.925, 4.568, 21.719], [0.428, 0.571, 23.287], [0.297, 3.636, 17.868], [0.432, 6.111, 15.048], [5.553, 3.286, 20.094], [0.426, 4.569, 21.718], [5.677, 4.536, 23.673], [7.427, 4.57, 21.718], [2.123, 8.59, 20.064], [0.427, 2.046, 21.909], [9.18, 9.78, 23.652], [2.176, 6.977, 23.718], [4.074, 8.183, 18.47], [3.927, 7.291, 21.902], [0.426, 7.291, 21.901], [9.177, 8.407, 22.184], [9.196, 9.057, 19.948], [5.524, 5.857, 20.07], [2.179, 3.16, 22.204], [9.178, 1.72, 23.726], [7.427, 7.291, 21.901], [7.429, 2.046, 21.91], [2.494, 0.43, 18.981], [6.08, 3.832, 15.88], [0.449, 4.876, 19.554], [5.68, 1.72, 23.726], [2.178, 9.783, 23.652], [2.139, 3.355, 19.944], [5.836, 8.52, 20.048], [3.922, 9.816, 21.699], [4.443, 5.287, 11.637], [1.154, 6.907, 13.707], [10.332, 3.388, 15.048], [2.241, 5.902, 19.676], [9.245, 3.558, 20.088], [9.703, 0.422, 14.743], [7.254, 9.846, 15.041], [0.737, 8.78, 17.913], [5.418, 7.045, 18.748], [0.665, 6.067, 17.644], [10.543, 1.101, 18.673], [9.04, 7.032, 17.349], [0.392, 1.765, 14.781], [2.698, 6.072, 13.578], [2.23, 4.146, 16.249], [4.287, 4.006, 13.924], [0.463, 4.765, 16.191], [4.058, 9.167, 12.009], [2.005, 2.22, 17.853], [8.489, 2.177, 16.467], [2.614, 8.137, 16.256], [5.442, 2.239, 13.064]]}, "run_times": ["melt and quench of 2 cells with the learned potential PET-MAD, 64 runs (166 atoms): 2,081 to 5,269 s each on 4 vCPUs (AMD EPYC, Intel Xeon).", "r²SCAN relaxation, 128 runs (166 atoms): 111 to 739 s each on 16 vCPUs (AMD EPYC, Intel Xeon).", "HSE06 single point, 4 runs (166 atoms): 415 to 2,049 s each on 16 vCPUs (AMD EPYC, Intel Xeon)."]}